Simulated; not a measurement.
{"formula": "Ti4CoN2", "space_group": "Cmcm", "property": "magnetic ground state among collinear orders", "method": {"name": "r²SCAN", "program": "dft", "known_error": "On metals of V to Ni other than oxides and halides in our tests, it told rightly whether a magnet has a net moment or is an antiferromagnet in 82 of 96, made strong magnets' net moments 14% too large on average, and gave moments to 13 of 22 that have no magnetic order. Its competing phases and elements may have used any of our builds. Put on one zero, their energies agreed within 0.13 meV per atom in nine of ten, but about one magnetic run in fifty ended in another state."}, "notes": ["The moments are spins alone, and a site's is that within a sphere whose radius is about 0.4 of its atom's shortest bond.", "A label such as Ti2 counts that element's sites, in the structure's order.", "Plain r²SCAN's moments in the antiferromagnetic metals that we tested were about right where the measured ones are large, but 1 to 2 μB too high where those are about 2 μB or less. Plain r²SCAN also gives moments, small or large, to many metals that have no magnetic order."], "caution": "Some of these results are doubtful; see the notes after them.", "values": {"magnetic_order": "antiferromagnetic", "kind_of_order_is_decided_in_this_method": true, "net_moment_μB_per_formula_unit": 0.0, "site_moments_μB": {"Ti2": [0.06, -0.06], "Ti3": [0.04, -0.04], "Co": [0.73, -0.73]}, "list_of_orders": [{"order": "the ground state's order (spins opposed in all of the Co–Co pairs at 5.29 Å and none at 5.82 Å)", "energy_meV_per_magnetic_atom": -4.5}, {"order": "parallel spins", "energy_meV_per_magnetic_atom": 0}, {"order": "spins opposed in all of the Co–Co pairs at 5.29 Å and half at 5.82 Å", "energy_meV_per_magnetic_atom": 0.8}, {"order": "spins opposed in all of the Co–Co pairs at 5.29 Å and all at 5.82 Å", "energy_meV_per_magnetic_atom": 1.9}]}, "structure": {"cell": {"a": 3.002, "b": 10.154, "c": 10.747}, "sites": [["Ti", "4a", 0, 0, 0], ["Ti", "4c", 0, 0.4283, 0.25], ["Ti", "8f", 0, 0.2671, 0.61], ["Co", "4c", 0, 0.1103, 0.25], ["N", "8f", 0, 0.3656, 0.0594]], "relaxed_in": "r²SCAN", "starting_structure": "a calculated one from the Alexandria database"}, "ground_state": {"method": "r²SCAN", "program": "dft", "energy_above_hull_meV_per_atom": 21}, "notes_on_the_results": {"notes": ["By their coarse meshes of k-points, the list's energies can be several meV off.", "Spins are parallel out to 3.00 Å, and opposed in all of the Co–Co pairs at 5.29 Å and in none at 5.82 Å. The spins form (010) layers 2.2 to 2.8 Å apart, two up and two down.", "This is the lowest state found from 12 collinear starts. The list's distances and energies, per Co, are from rougher runs with fewer k-points, on the structure relaxed from parallel spins. With the full k-points, and relaxed only where that promised a gain, this state lies 4.9 meV per Co below parallel spins. Relaxing this order promised next to no gain, so its structure is the one to which the parallel start relaxed. The list leaves out further states, from +2.3 up."]}}